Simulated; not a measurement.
{"formula": "HfNb2Mo3", "space_group": "P4/mmm", "property": "optical response and colour of a metal", "method": {"name": "r²SCAN", "program": "dft", "known_error": "In our tests on 21 metals, its reflectance near 633 nm missed the measured one by 4 percentage points in the median, but by 19 to 28 in copper, TiN and AuAl₂, and in an earlier test by 38 in VN."}, "notes": ["The spectrum is that of independent particles, without local fields or spin–orbit coupling. The free electrons' damping isn't calculated, but taken as 0.1 eV. The transitions between bands are smeared by 0.1 eV, and their lifetimes, which would smooth peaks and dips, are left out.", "A reflectance is a flat surface's at normal incidence, and the colour is that of its mirror reflection in daylight. They and ε are means over polarisations. The film is free-standing and has that mean ε, and the sunlight is AM1.5G. The sphere is far smaller than the wavelength, and a value for a range is a mean over photon energy. The dip is the lowest clear local minimum from 390 to 750 nm, and its place is only rough.", "The lowest plasmon is taken as the first energy at which ε₁ rises through zero with an ε₂ under 2, or under 5 if that zero is sharp. The strongest peak of energy loss can lie far higher. Over 8 eV ε₁ often grazes zero, so the plasmon can be many eV wide, and another zero could have counted. Its energy hasn't been tested against measurement."], "values": {"unscreened_plasma_energy_of_free_electrons_eV": 6.92, "least_unscreened_plasma_energy_over_polarisations_eV": 5.91, "polarisation_of_plasmon_and_onset": "across c", "lowest_plasmon_eV": 10.77, "interband_onset_eV": null, "reflectance_percent": {"450 nm": 52, "550 nm": 53, "633 nm": 57, "650 nm": 58}, "permittivity_at_633_nm": {"ε1": -3.8, "ε2": 18}, "dip_in_reflectance": {"wavelength_nm": 490, "reflectance_percent": 50}, "interband_ε2": {"0.5 eV": 94, "0.75 eV": 53, "1 eV": 40, "1.25 eV": 29, "1.5 eV": 18, "2 eV": 18, "3 eV": 20, "5 eV": 17}, "plasmonic_quality_−ε1/ε2_at_633_nm": 0.21, "colour_CIELAB": {"L*": 78, "a*": 3, "b*": 2, "C*": 3}, "sunlight_absorbed_by_an_opaque_piece_percent": 32, "daylight_through_a_10_nm_film_percent": 24, "width_of_hyperbolic_range_eV": 0.0, "absorption_of_a_small_sphere_in_water_um2_per_um3": {"400 to 700 nm": 13, "700 to 1350 nm": 3.7}, "mean_interband_ε2_from_800_to_2500_nm": 42}, "structure": {"cell": {"a": 3.236, "c": 9.82}, "sites": [["Hf", "1a", 0, 0, 0], ["Nb", "2g", 0, 0, 0.3351], ["Mo", "1d", 0.5, 0.5, 0.5], ["Mo", "2h", 0.5, 0.5, 0.1772]], "relaxed_in": "r²SCAN", "starting_structure": "a calculated one from the Alexandria database"}, "ground_state": {"method": "r²SCAN", "program": "dft", "energy_above_hull_meV_per_atom": 66, "magnetic_order": "none"}, "notes_on_the_results": {"notes": ["The free electrons' plasma energy is 6.92 eV (7.4 across c and 5.9 along c). The plasmon is given for light polarised across c, where the crystal conducts best. That polarisation's ε₁ first rises through zero at 2.37 eV, but with an ε₂ of 17 that is too damped to count as a plasmon. The lowest zero that is sharp, or has little loss, is the plasmon at 10.77 eV.", "Up to 8 eV, the mean ε₂ of the transitions between bands has a local peak of 23 at 3.9 eV. For light polarised across c, the ε₂ of the transitions between bands is already over 1 at 0.3 eV, the lowest energy that is looked at, so no onset is given. A clear window, in which it stays under 1 just above the plasmon, is looked for only where the plasmon lies under 5 eV.", "The absorption of a small sphere of it in water has no strong, clear peak between 0.5 and 5 eV, but rises to 30 μm² per μm³ by 5 eV. The sphere's plasmon needs ε₁ near −3.5 and a small ε₂.", "From 2.26 eV to 2.36 eV, ε₁ is negative for one polarisation and positive for another, and that is the widest of several such stretches. But to count as hyperbolic it has to be larger in size than ε₂ in both, and no such range is 0.05 eV wide. Within that stretch it comes nearest at 2.32 eV, where ε is −0.71 + 17i across c and 0.80 + 19i along c."]}, "run_times": {"this_property": ["r²SCAN single point with independent-particle optics (6 atoms, 588 k-points, 147-point k-mesh for the optics, 110 bands, k·p interpolation between the k-points): 58 s on 4 vCPUs (Intel Xeon)."]}}